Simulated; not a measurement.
{"formula": "NaSbS2", "space_group": "C2/c", "property": "relaxed structure and ground state", "method": {"name": "LDA", "program": "dft", "in_general": "The crystal is relaxed with density functional theory in a plane-wave PAW code, using LDA, the local density approximation, with spin. DFT starts from a learned potential's guess (PET-MAD or PET-OMat) where that lies near the starting structure, and from the starting structure too where the guess goes far. A few collinear magnetic orders are tried wherever a moment survives, and the relaxation keeps the starting symmetry unless such an order lowers it. All this is at 0 K, for perfectly ordered crystals, without zero-point energy, spin–orbit coupling, a Hubbard U or long-range dispersion forces.", "caveats": ["Its PAW files were made for PBE, and in tests two programs' LDA formation energies typically differed by 0.01 eV per atom, and by 0.02 in oxides.", "It was published in P-1, but has C2/c within 0.1 Å."]}, "structure": {"cell": {"a": 7.923, "b": 7.921, "c": 6.751, "beta": 123.94}, "sites": [["Na", "4e", 0, 0.1322, 0.25], ["Sb", "4e", 0, 0.6084, 0.25], ["S", "8f", 0.2288, 0.4009, 0.2378]], "relaxed_in": "LDA", "starting_structure": "a measured one from the Crystallography Open Database", "before_relaxation": {"space_group": "P-1", "cell": {"a": 5.825, "b": 5.828, "c": 6.833, "alpha": 113.46, "beta": 113.48, "gamma": 90.07}, "sites": [["Na", "2i", 0.1338, 0.3684, 0.2495], ["Sb", "2i", 0.3972, 0.1027, 0.75], ["S", "2i", 0.1907, 0.8681, 0.2594], ["S", "2i", 0.3681, 0.6909, 0.7601]]}}, "values": {"volume_Å3_per_atom": 21.97, "density_g_per_cm3": 3.95, "formation_energy_eV_per_atom": -0.724, "band_gap_eV": 0.14, "least_direct_gap_eV": 0.28, "magnetic_order": "none"}, "measured": ["Measured at an unlisted temperature, in space group P-1: a = 5.825 Å, b = 5.828 Å, c = 6.833 Å, α = 113.46°, β = 113.48° and γ = 90.07° (Zhurnal Strukturnoi Khimii 20, 148, 1979; COD 1530128). The relaxed volume is 8.3% smaller. The relaxed crystal is more symmetric than the measured one: its cell's shape differs by strains of up to 2.2%, and its atoms are displaced by up to 0.12 Å."], "notes_on_the_results": {"notes": ["Relaxed NaSbS₂: space group C2/c, 8 atoms in the primitive cell, 21.97 Å³ per atom, 3.95 g/cm³", "The crystal began in space group P-1 with 8 atoms in the primitive cell, and ended within 0.03 Å of this higher symmetry.", "Neighbours: Na has 6 S (2 at 2.79, 2 at 2.83 and 2 at 2.89 Å) [NaS₆ octahedron, angles 82 to 98°]. Sb has 6 S (2 at 2.48, 2 at 2.73 and 2 at 3.13 Å). S has 3 Sb (1 at 2.48, 1 at 2.73 and 1 at 3.13 Å) and 3 Na (1 at 2.79, 1 at 2.83 and 1 at 2.89 Å). The shortest Na–Sb distance is 3.77 Å, Sb–Sb 3.79 Å and Na–Na 3.95 Å.", "Formation energy: −0.724 eV per atom, from bcc Na (space group Im-3m), rhombohedral Sb (space group R-3m) and orthorhombic S₈ (space group Fddd).", "Magnetism: no moments survive from a start with parallel spins.", "Band gap (LDA): 0.14 eV, indirect, from the zone-boundary point k = (0, 1, 0) to a point near k = (0.95, 0.01, −0.57). The least direct gap is 0.28 eV, at the zone-boundary point k = (0, 1, 0). Here k is in the reciprocal axes of the conventional cell."]}, "run_times": {"this_calculation": ["LDA single point (8 atoms, 4×4×4 k-mesh, spin-polarised): 35 s on 4 vCPUs (Intel Xeon).", "LDA relaxation, 2 runs (8 atoms): 14 s (120 k-points, 9 steps) and 24 s (294 k-points, 7 steps) on 16 vCPUs.", "LDA single point with band energies (8 atoms, 150 k-points, bands at 411 k-points): 19 s on 16 vCPUs (Intel Xeon).", "LDA single point with band energies, 3 runs (8 atoms, 150 k-points): from 6 s (bands at 30 k-points) to 24 s (bands at 91 k-points) on 4 vCPUs, summing to 48 s.", "Together these used 21 vCPU-minutes."]}}